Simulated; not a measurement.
{"formula": "NaZnPOS3", "space_group": "P1", "property": "effective masses", "method": {"name": "r²SCAN without spin–orbit coupling or phonons, as the bare bands' conductivity masses, averaged over each edge's carriers at 300 K", "program": "The DFT code and BoltzTraP2 26.3.1", "known_error": "In our tests against HSE06 with spin–orbit coupling, r²SCAN's mean masses were 8% off for the electrons of 12 semiconductors and 13% off for the holes of nine, which were mostly too light."}, "notes": ["A carrier's mass is the harmonic mean over directions.", "The distance to the next band is the least at one k-point, among the states within 0.1 eV of the edge.", "Coordinates of k are in the reciprocal axes of the conventional cell.", "The remaining notes are on the crystal's structure and ground state.", "The gap in r²SCAN is typically 20 to 30% too narrow, by our tests."], "caution": "Some of these results are doubtful; see the notes after them.", "values": {"electron_mass_mₑ": 0.97, "electron_masses_by_direction_mₑ": {"at 13° from [01−1]": 0.68, "at 20° from [1−1−1]": 1.0, "at 9° from [101]": 1.5}, "electron_density_of_states_mass_mₑ": 1.6, "effective_density_of_conduction_states_at_300_K_per_cm3": 4.9e+19, "conduction_bottom_at": "near k = (0.36, −0.21, 0.09)", "distance_to_the_next_conduction_band_eV": 0.67, "hole_mass_mₑ": 1.8, "hole_masses_by_direction_mₑ": {"at 17° from b": 1.0, "at 18° from [1−10]": 1.5, "at 5° from the normal to the ab plane": 22}, "hole_density_of_states_mass_mₑ": 4.1, "effective_density_of_valence_states_at_300_K_per_cm3": 2.1e+20, "valence_top_at": "near k = (0.52, 0.47, 0.29)", "distance_to_the_next_valence_band_eV": 0.2}, "structure": {"cell": {"a": 5.583, "b": 5.812, "c": 5.797, "alpha": 63.45, "beta": 63.34, "gamma": 64.79}, "sites": [["Na", "1a", 0, 0, 0], ["Zn", "1a", 0.3581, 0.5196, 0.5985], ["P", "1a", 0.1147, 0.2774, 0.362], ["O", "1a", 0.183, 0.2891, 0.5853], ["S", "1a", 0.0125, 0.9255, 0.5064], ["S", "1a", 0.4447, 0.3355, 0.0099], ["S", "1a", 0.7759, 0.5691, 0.2611]], "relaxed_in": "r²SCAN", "starting_structure": "a calculated one from the Open Quantum Materials Database"}, "ground_state": {"method": "r²SCAN", "program": "dft", "energy_above_hull_meV_per_atom": 58, "magnetic_order": "none"}, "notes_on_the_results": {"notes": ["HSE06 puts the valence top at zone-boundary point k = (0.5, 0.5, 0.5), so the holes' masses may differ from these."]}, "run_times": {"this_property": ["r²SCAN single point with band energies, 2 runs (7 atoms, 4×4×4 k-mesh): 7 s (bands at 2 k-points) and 16 s (bands at 197 k-points) on 4 vCPUs (Intel Xeon).", "r²SCAN single point with band energies, 4 runs (7 atoms, 4×4×4 k-mesh): from 10 s (bands at 247 k-points) to 22 s (bands at 320 k-points) on 16 vCPUs (Intel Xeon), summing to 55 s.", "BoltzTraP2, band interpolation and Boltzmann transport (7 atoms, 3 bands, 686 irreducible k-points): 21 s on 4 vCPUs (AMD EPYC).", "Together these used 18 vCPU-minutes."]}}